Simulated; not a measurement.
{"title": "Selective deposition: Hf(OtBu)₄ [tetrakis(tert-butoxo)hafnium] on a layer of the inhibitor Hacac [acetylacetone (enol)] on bare Ru(0001)", "layer": {"each_molecule_binds_by": "Hacac → C₅H₇O₂* + ½ H₂", "molecules_in_the_full_cell": 4, "molecules_per_nm2": 2.5, "note": "The layer is taken as given here, whether or not it would form and last at a process's temperature."}, "notation": "A star marks what is bound to the surface, and an inhibitor's group is written as its formula in square brackets.", "series": [{"series": "Selective deposition: Hf(OtBu)₄ [tetrakis(tert-butoxo)hafnium] on a layer of Hacac [acetylacetone (enol)] on each surface", "what_changes": "the surface"}, {"series": "Selective deposition: each precursor on a layer of Hacac [acetylacetone (enol)] on bare Ru(0001)", "what_changes": "the precursor"}, {"series": "Selective deposition: Hf(OtBu)₄ [tetrakis(tert-butoxo)hafnium] on a layer of each inhibitor on bare Ru(0001)", "what_changes": "the inhibitor"}], "method": {"slab": "The slab was cut from the bulk crystal, with 4 atomic layers. The lowest 2 are held at the bulk's places. Its pattern was then repeated in a wider cell. Learned potentials proposed the layer's packing. For this record DFT relaxed all but the 50 held atoms of the slab's 156 (Ru₁₀₀C₂₀H₂₈O₈), in a periodic cell of 13.49 by 13.49 Å at 120° (1.57 nm²) that is 32.5 Å high. Those atoms and that height are the full layer's.", "dft": "Plane-wave PAW DFT, with a cutoff of 540 eV (around which the plane waves fade out), a 2×2 mesh of k-points shifted from Γ by 0.5 and 0.5 of a step, Gaussian smearing of 0.2 eV and a dipole correction. Each gas is one molecule in a box, at the same cutoff. Structures were converged on r²SCAN+rVV10's own forces, to 0.05 eV/Å, or at worst 0.1, unless a doubt says otherwise, by our optimiser, in which a learned potential only chooses the next point. Each energy is then a single point with a search for lower electronic states, magnetic ones included. The values in optB88-vdW and rev-vdW-DF2 are such single points on r²SCAN+rVV10's structures, and not those methods' own minima or saddles.", "search": "The structures were proposed by the potential PET-MAD (PET-MAD-S 1.6, learned from r²SCAN without spin), with D3(BJ) added. For binding, the whole precursor was dropped on the layer from up to 26 starts, and the lowest were briefly annealed with the layer. A reaction's own start counts as bound too, unless the potential's way in to it has a hump that would hinder it. A lower start behind such a hump is noted, or listed as a reaction if it binds by over 1.8 eV. Each search's energies count from the lowest, in DFT, of a few forms of the layer alone, among them any lower one that it had itself made. These reactions were searched, unless a note says otherwise: the sort that is fastest on the clean face and up to two others, at the roomiest places that the layer leaves, and the likeliest of a few sorts of attack on the inhibitor. For each, the precursor was lowered into the layer from up to 26 starts, held with its bonds half made, and annealed. The lowest structures were climbed to saddles, or scanned along those bonds. Where the top was low, the precursor was also drawn back out by stages, to look for a higher point on its way in. DFT then converged the best path's top and its products, but didn't follow the path between them. A saddle has a negative curvature in DFT along the reacting bonds, and may have soft unstable motions besides. Where none was reached, the top is a structure that springs held, without the springs' energy, which can lie above or below the true saddle. Where the way in has a top too, the values are for the one whose free energy at 500 K is estimated to be higher, and each rate takes whichever is higher by its own method and temperature. A second learned potential also annealed some of the best structures, and its structure is used where DFT found that clearly lower. A lower pose or path, or another reaction altogether, may exist.", "states": "All of these are r²SCAN+rVV10's, unless a key names another method. An atom's number is its place in the cell, and a bonded neighbour is any atom within about 1.3 times the sum of the covalent radii, which at a saddle can be a mere contact. Energies count from the surface before the step, with any arriving gas far away. The dipole is the whole cell's, and is positive where its positive end is on top. The room above a site is the mean distance to the inhibitors' nearest heavy atom from points 1.5, 3 and 4.5 Å above it, each counted up to 6 Å. Positions are those of the precursor and the atoms that hold it, with the vacuum along +z.", "rates": "Rates are by transition-state theory, from each named method's energies on r²SCAN+rVV10's structures, with a value for each temperature. The spread is the range of the methods' logarithms. rev-vdW-DF2 and optB88-vdW are close kin, so their agreement shows little. Gases are ideal, with their translation, rigid rotation, symmetry number and spin. Estimated vibrations come from a rule of ours, which turns a gas's rigid motions into soft vibrations and is fitted to calculated ones, so their prefactors are only typical ones. On 919 calculated states, most of them outside that fit, it misses the free energy's thermal part by 12% on average (about 13-fold in a rate at 280 °C), and by far more with bulky ligands, so it's shifted to match a like calculated state where there is one. For a bulky precursor that is bonded or reacting on an insulator's layer, that shift instead comes from fits of ours to how tightly its structure is held, made on about 4,000 calculated states. With each face left out in turn, they miss those states' thermal part by 5% on average (about threefold in a rate at 250 °C). They're less sure in the most crowded states, and at a top that is no saddle. On a conductor's layer the same fits are used, and are less sure, since they were made on insulators. They're corrected there by half of their mean miss on the clean face, for that precursor or else for others. Every site is taken to cover 0.2 nm², to match the calculated one, to ignore its neighbours and to trap each molecule that strikes it while it's empty. Desorption follows from that by detailed balance. “At once” marks a constant over kT/h, about 10¹³ s⁻¹, where this theory fails and no spread is given. A reaction's rate is how fast an unreacted site is converted for good, if that were its only reaction. A product can fall back until its by-product leaves, or until a further step uses it up, which is assumed to take a second. Only the time that a site spends unreacted is counted, so a rate can exceed that step's. An H atom that splits off an arriving molecule on a metal is assumed not to return. The rate includes the wait for a molecule, so it can't exceed the collisions, and methods that all reach that limit may still differ on the barrier. Tunnelling, other conformers and a weakly bound molecule's free gliding are left out, so the spread isn't the whole error. These are single steps on an ideal face, and not rates of growth."}, "known_errors": ["This method's transition states missed our check against measurements: r²SCAN+rVV10 put 18 of 19, mostly of small molecules on silicon and metals, lower against the gas than experiments do, and was off by 0.38 eV on average (76% of their mean size, or 3.7 decades in a rate at 250 °C), and rev-vdW-DF2 by 0.30 eV (59%). A second check judged r²SCAN+rVV10's mean errors by pass marks that we fixed beforehand. Its measurements are mostly of small molecules, and its desorptions mostly of weakly bound ones, near 200 K. The 55 free-energy barriers to desorption from metals were 22% off, mostly too high, which passes, but is no better than guessing one value for all (rev-vdW-DF2 was 30% off, mostly too low, and misses). Without Au and Ag r²SCAN+rVV10's error is 32%, which would miss. The 31 on bare oxides and graphite were 18% off, which passes (rev-vdW-DF2 was 29% off, and misses). The 20 prefactors of desorption were 1.5 decades off, mostly too high, which only just passes, but is no better than guessing one value for all. The 16 free-energy barriers to a first reaction on metals were 26% off, mostly too low, which misses (rev-vdW-DF2 was 26% off, mostly too low, and misses). The 14 free-energy barriers to a layer's decomposition on metals were 51% off, mostly too high, which misses, and is no better than guessing one value for all (rev-vdW-DF2 was 50% off, and misses). The worst was four times too high, in a perfect layer that left its fragments no free site, and 3 more layers gave no value. The 10 chances that a precursor reacts at a collision were 4.2 decades off, too high in 8, which misses, and is no better than guessing one value for all (rev-vdW-DF2 was 4.0 decades off, too high in 8, and misses). About half of those references are our estimates from the dose that saturates a face, whereas the calculation is for its best site. The 12 chances that H₂ or CH₄ reacts at a collision with a metal were 1.6 decades off, too high in 12, which passes (rev-vdW-DF2 was 1.0 decades off, too high in 10, and passes). The 43 full layers' densities were 27% off, which misses. On metals the outcome was right for 42 of 43 molecules that react on heating, and 18 of 27 that leave whole, which misses. Another 5 of its slowest cases hadn't ended. No rate was checked for a precursor of Mo, Ru or Hf, on a native oxide, or for any precursor on a layer.", "The layer is one packing in a small periodic cell, on an ideal slab, and a missing molecule repeats in every cell. A real layer has a range of gaps, and boundaries and dirt, and can spread aside to make room. A co-reactant can also change it, as by hydrolysing a silane's remaining ligands. So these numbers don't say whether a real film grows. No barrier in a layer has been checked against a measurement.", "Forty cases on layers were searched again, from another seed and with twice the effort. In r²SCAN+rVV10, 76 bound states moved by 0.06 eV on average (5% of the binding), and three were lower by 0.2 to 0.9 eV. 126 reactions' tops moved by 0.15 eV (13% of their mean distance from the gas's level): 12 were lower by 0.2 to 1.3 eV, and 14 higher by 0.2 to 1.0. So the fastest rate at 250 °C moved over a hundredfold on 17 of 75 faces. Both searches share their potentials and their rules for sites, and can miss the same path.", "Outside the rates, energies are electronic ones, extrapolated to no smearing, with no zero-point, thermal or entropy terms and no spin–orbit coupling. They hold for this slab and coverage, and the slab's size wasn't varied for this case.", "These are calculated steps on ideal slabs, and no forecast of whether or where a film grows, even where the methods agree. A rule that we built on such steps called 22 of 50 published cases of selective deposition rightly (44%), where always saying “no selectivity” gets 25."], "on_the_full_layer": {"the_layer_alone": {"room_above_the_roomiest_site_Å": 2.9, "work_function_eV": 3.36, "dipole_e_Å": 1.52}, "binding": {"value": {"quantity": "adsorption energy of the whole precursor, which is negative where it binds", "eV": {"r²SCAN+rVV10": -1.21, "optB88-vdW": -1.49, "rev-vdW-DF2": -0.99}, "agreement": "The slab's 3 methods with dispersion agree on the sign, and span 0.50 eV, or 41% of r²SCAN+rVV10's value."}, "held_by": "no bond or hydrogen bond, going by distances", "shortest_distances_Å": {"its H to an inhibitor's O": 2.45}, "height_of_its_Hf_above_the_undisturbed_layer's_highest_heavy_atom_Å": 0.8, "bader_charge_of_the_bound_molecule_e": 0.0}, "reactions": [{"sort": "scission of its Hf–OtBu bond", "equation": "Hf(OtBu)₄ → Hf(OtBu)₃* + OtBu*", "outcome": "DFT converged a saddle.", "doubts": ["Some of these results are doubtful; see the notes after them."], "values": [{"quantity": "energy of the saddle, from the layer and the gas apart", "eV": {"r²SCAN+rVV10": 1.04, "optB88-vdW": 1.15, "rev-vdW-DF2": 1.66}, "agreement": "The slab's 3 methods with dispersion agree on the sign, and span 0.62 eV, or 60% of r²SCAN+rVV10's value."}, {"quantity": "barrier, from the bound precursor to the saddle", "eV": {"r²SCAN+rVV10": 2.25, "optB88-vdW": 2.64, "rev-vdW-DF2": 2.65}, "agreement": "The slab's 3 methods with dispersion span 0.40 eV, or 18% of r²SCAN+rVV10's value."}, {"quantity": "that top less the same reaction's on the clean face, each from its own reactants apart, in its own cell and at its own best site, which needn't be the same one", "eV": {"r²SCAN+rVV10": 3.48, "optB88-vdW": 3.08, "rev-vdW-DF2": 3.32}, "agreement": "The slab's 3 methods with dispersion agree on the sign, and span 0.40 eV, or 11% of r²SCAN+rVV10's value."}, {"quantity": "reaction energy with all the products on the surface, from the layer and the gas apart", "eV": {"r²SCAN+rVV10": -0.15, "optB88-vdW": -0.16, "rev-vdW-DF2": 0.24}, "agreement": "The slab's 3 methods with dispersion disagree on the sign, and span 0.40 eV, or 267% of r²SCAN+rVV10's value."}], "states": [{"state": "the reaction's top", "energy_eV": 1.04, "lengths_Å": {"Hf157–O204": 2.93, "O204–Ru90": 2.94}, "height_of_its_Hf_above_the_undisturbed_layer's_highest_heavy_atom_Å": -1.5, "bonded_neighbours_Å": {"Ru90": "9 Ru at 2.55 to 2.77", "Hf157": "O176 1.92, O190 1.92, O162 1.93, O117 2.25, C116 2.67, C115 2.72", "O204": "C201 1.41"}, "bader_charges_e": {"Ru90": 0.08, "Hf157": 2.62, "O204": -1.17}, "work_function_eV": 3.05, "dipole_e_Å": 1.77}, {"state": "the products on the surface", "energy_eV": -0.15, "lengths_Å": {"Hf157–O204": 5.84, "O204–Ru90": 2.69}, "height_of_its_Hf_above_the_undisturbed_layer's_highest_heavy_atom_Å": -0.6, "bonded_neighbours_Å": {"Ru90": "C115 2.42, 9 Ru at 2.53 to 2.75", "Hf157": "O162 1.91, O190 1.92, O176 1.93, O117 1.96", "O204": "C201 1.44, Ru81 2.10, Ru85 2.26"}, "bader_charges_e": {"Ru90": 0.15, "Hf157": 2.63, "O204": -1.08}, "work_function_eV": 2.88, "dipole_e_Å": 1.93}], "notes_on_the_results": {"doubts": ["Its saddle wasn't followed down to the reactants and the products.", "The search moved inhibitors by up to 2.7 Å across the face, and the energies include that. No barrier to those moves was calculated, so the layer may block more than this shows."]}}, {"sort": "scission of one of its C–H bonds", "equation": "Hf(OtBu)₄ → C₁₆H₃₅HfO₄* + H*, by C–H scission", "outcome": "DFT converged a saddle, which in the learned potential leads from the whole precursor to the products.", "doubts": ["Some of these results are doubtful; see the notes after them."], "values": [{"quantity": "energy of the saddle, from the layer and the gas apart", "eV": {"r²SCAN+rVV10": 0.83, "optB88-vdW": 0.69, "rev-vdW-DF2": 1.15}, "agreement": "The slab's 3 methods with dispersion agree on the sign, and span 0.46 eV, or 55% of r²SCAN+rVV10's value."}, {"quantity": "barrier, from the bound precursor to the saddle", "eV": {"r²SCAN+rVV10": 2.04, "optB88-vdW": 2.18, "rev-vdW-DF2": 2.14}, "agreement": "The slab's 3 methods with dispersion span 0.14 eV, or 7% of r²SCAN+rVV10's value."}, {"quantity": "that top less the same reaction's on the clean face, each from its own reactants apart, in its own cell and at its own best site, which needn't be the same one", "eV": {"r²SCAN+rVV10": 3.15, "optB88-vdW": 2.41, "rev-vdW-DF2": 2.69}, "agreement": "The slab's 3 methods with dispersion agree on the sign, and span 0.74 eV, or 23% of r²SCAN+rVV10's value."}, {"quantity": "reaction energy with all the products on the surface, from the layer and the gas apart", "eV": {"r²SCAN+rVV10": 0.52, "optB88-vdW": 0.51, "rev-vdW-DF2": 0.93}, "agreement": "The slab's 3 methods with dispersion agree on the sign, and span 0.42 eV, or 81% of r²SCAN+rVV10's value."}], "states": [{"state": "the reaction's top", "energy_eV": 0.83, "lengths_Å": {"C202–H208": 1.72, "H208–Ru79": 1.66, "C202–Ru79": 2.29}, "height_of_its_Hf_above_the_undisturbed_layer's_highest_heavy_atom_Å": -0.3, "bonded_neighbours_Å": {"Ru79": "H208 1.66, C202 2.29, 9 Ru at 2.66 to 2.76", "C202": "H210 1.09, H209 1.09, C201 1.56, Ru79 2.29", "H208": "Ru79 1.66"}, "bader_charges_e": {"Ru79": 0.12, "C202": -0.16, "H208": -0.04}, "work_function_eV": 3.05, "dipole_e_Å": 1.79}, {"state": "the products on the surface", "energy_eV": 0.52, "lengths_Å": {"C202–H208": 2.48, "H208–Ru79": 1.73, "C202–Ru79": 2.13}, "height_of_its_Hf_above_the_undisturbed_layer's_highest_heavy_atom_Å": -0.6, "bonded_neighbours_Å": {"Ru79": "H208 1.73, C202 2.13, 9 Ru at 2.63 to 2.72", "C202": "H209 1.13, H210 1.13, C201 1.57, Ru79 2.13", "H208": "Ru79 1.73, Ru99 1.81"}, "bader_charges_e": {"Ru79": 0.2, "C202": -0.22, "H208": -0.18}, "work_function_eV": 2.86, "dipole_e_Å": 1.94}], "notes_on_the_results": {"doubts": ["The search moved inhibitors by up to 3.7 Å across the face, and the energies include that. No barrier to those moves was calculated, so the layer may block more than this shows."]}}, {"sort": "an attack at the inhibitor's own O–H", "equation": "[C₅H₆O₂]H* + Hf(OtBu)₄ → [C₅H₆O₂]Hf(OtBu)₃* + tBuOH"}], "rates": {"celsius": [150, 250, 350], "gas_pressure_Pa": 10, "log10_collisions_with_a_site_per_second": [4.1, 4.0, 4.0], "the_whole_molecule": {"vibrations": "estimated", "entropy_of_adsorption_J_per_mol_K_at_250_C_and_1_bar": -249, "desorption": {"log10_prefactor_per_second_at_250_C": 20.8, "arrhenius_activation_energy_eV_at_250_C": {"r²SCAN+rVV10": 1.09, "rev-vdW-DF2": 0.88, "optB88-vdW": 1.37}, "log10_rate_constant_per_second": {"r²SCAN+rVV10": [7.8, 10.3, 12.0], "rev-vdW-DF2": [10.4, 12.4, "at once"], "optB88-vdW": [4.5, 7.6, 9.7], "spread": [5.9, 4.8, null]}}, "log10_share_of_sites_taken_if_it_did_not_react": {"r²SCAN+rVV10": [-3.7, -6.3, -8.0], "rev-vdW-DF2": [-6.3, -8.4, -9.7], "optB88-vdW": [-0.5, -3.6, -5.7], "spread": [5.8, 4.8, 4.0]}}, "reactions": [{"equation": "Hf(OtBu)₄ → Hf(OtBu)₃* + OtBu*", "note": "By r²SCAN+rVV10 at 350 °C its product mostly falls back, so its rate rests on the assumed further step, and would be higher if that is quicker.", "vibrations": "estimated", "over_its_transition_state_from_the_bound_molecule": {"log10_prefactor_per_second_at_250_C": 9.2, "log10_rate_constant_per_second": {"r²SCAN+rVV10": [-16.6, -11.7, -8.3], "rev-vdW-DF2": [-21.5, -15.6, -11.6], "optB88-vdW": [-21.3, -15.4, -11.5], "spread": [4.9, 3.9, 3.3]}}, "log10_rate_per_site_per_second_if_it_were_the_only_reaction": {"r²SCAN+rVV10": [-20.3, -18.0, -17.2], "rev-vdW-DF2": [-27.7, -24.0, -21.4], "optB88-vdW": [-21.8, -19.0, -17.5], "spread": [7.4, 6.0, 4.2]}}, {"equation": "Hf(OtBu)₄ → C₁₆H₃₅HfO₄* + H*, by C–H scission", "note": "By r²SCAN+rVV10 at 150 °C its H could return within a second, so its rate holds only if that H is carried off.", "vibrations": "estimated", "over_its_transition_state_from_the_bound_molecule": {"log10_prefactor_per_second_at_250_C": 11.1, "log10_rate_constant_per_second": {"r²SCAN+rVV10": [-10.8, -6.6, -3.8], "rev-vdW-DF2": [-11.9, -7.5, -4.6], "optB88-vdW": [-12.5, -8.0, -4.9], "spread": [1.7, 1.4, 1.1]}}, "log10_rate_per_site_per_second_if_it_were_the_only_reaction": {"r²SCAN+rVV10": [-14.5, -12.9, -11.8], "rev-vdW-DF2": [-18.2, -15.9, -14.3], "optB88-vdW": [-13.0, -11.6, -10.7], "spread": [5.2, 4.3, 3.6]}}, {"equation": "[C₅H₆O₂]H* + Hf(OtBu)₄ → [C₅H₆O₂]Hf(OtBu)₃* + tBuOH, where the inhibitor's group is in square brackets", "vibrations": "estimated", "over_its_transition_state_from_the_bound_molecule": {"log10_prefactor_per_second_at_250_C": 11.2, "arrhenius_activation_energy_eV_at_250_C": {"r²SCAN+rVV10": 0.95, "rev-vdW-DF2": 0.96, "optB88-vdW": 0.88}, "log10_rate_constant_per_second": {"r²SCAN+rVV10": [-0.1, 2.0, 3.5], "rev-vdW-DF2": [-0.3, 1.9, 3.4], "optB88-vdW": [0.8, 2.8, 4.1], "spread": [1.1, 0.9, 0.7]}}, "log10_reverse_rate_constant_per_second": {"r²SCAN+rVV10": [7.1, 8.2, 8.9], "rev-vdW-DF2": [7.6, 8.6, 9.3], "optB88-vdW": [7.3, 8.3, 9.0], "spread": [0.5, 0.4, 0.4]}, "desorption_of_its_by_product": {"log10_prefactor_per_second_at_250_C": 18.9, "arrhenius_activation_energy_eV_at_250_C": {"r²SCAN+rVV10": 0.87, "rev-vdW-DF2": 0.7, "optB88-vdW": 0.94}, "log10_rate_constant_per_second": {"r²SCAN+rVV10": [8.5, 10.5, 11.8], "rev-vdW-DF2": [10.5, 12.1, "at once"], "optB88-vdW": [7.7, 9.8, 11.3], "spread": [2.8, 2.3, null]}}, "log10_chance_that_a_colliding_molecule_reacts_before_it_leaves": {"r²SCAN+rVV10": [-8.0, -8.3, -8.5], "rev-vdW-DF2": [-10.6, -10.5, -10.3], "optB88-vdW": [-3.8, -4.9, -5.6], "spread": [6.8, 5.6, 4.7]}, "log10_rate_per_site_per_second_if_it_were_the_only_reaction": {"r²SCAN+rVV10": [-3.9, -4.3, -4.5], "rev-vdW-DF2": [-6.6, -6.5, -6.3], "optB88-vdW": [0.1, -0.8, -1.6], "spread": [6.7, 5.7, 4.7]}}]}}, "on_the_layer_with_one_molecule_missing": {"the_layer_alone": {"room_above_the_roomiest_site_Å": 3.1, "work_function_eV": 3.71, "dipole_e_Å": 1.23}, "binding": {"value": {"quantity": "adsorption energy of the whole precursor, which is negative where it binds", "eV": {"r²SCAN+rVV10": -1.29, "optB88-vdW": -1.53, "rev-vdW-DF2": -1.05}, "agreement": "The slab's 3 methods with dispersion agree on the sign, and span 0.48 eV, or 37% of r²SCAN+rVV10's value."}, "held_by": "no bond or hydrogen bond, going by distances", "shortest_distances_Å": {"its H to the face's Ru": 2.98}, "height_of_its_Hf_above_the_undisturbed_layer's_highest_heavy_atom_Å": 3.1, "bader_charge_of_the_bound_molecule_e": -0.02}, "reactions": [{"sort": "scission of its Hf–OtBu bond", "equation": "Hf(OtBu)₄ → Hf(OtBu)₃* + OtBu*"}, {"sort": "scission of one of its C–H bonds", "equation": "Hf(OtBu)₄ → C₁₆H₃₅HfO₄* + H*, by C–H scission", "outcome": "DFT converged a saddle, which in the learned potential leads from the whole precursor to the products. On the way in between the inhibitors, the potential found no hump that lay above both its own top of the reaction and a level 1.1 eV under the gas.", "values": [{"quantity": "energy of the saddle, from the layer and the gas apart", "eV": {"r²SCAN+rVV10": -0.23, "optB88-vdW": -0.29, "rev-vdW-DF2": 0.08}, "agreement": "The slab's 3 methods with dispersion disagree on the sign, and span 0.37 eV, or 161% of r²SCAN+rVV10's value."}, {"quantity": "barrier, from the bound precursor to the saddle", "eV": {"r²SCAN+rVV10": 1.06, "optB88-vdW": 1.24, "rev-vdW-DF2": 1.13}, "agreement": "The slab's 3 methods with dispersion span 0.18 eV, or 17% of r²SCAN+rVV10's value."}, {"quantity": "that top less the same reaction's on the clean face, each from its own reactants apart, in its own cell and at its own best site, which needn't be the same one", "eV": {"r²SCAN+rVV10": 2.08, "optB88-vdW": 1.43, "rev-vdW-DF2": 1.62}, "agreement": "The slab's 3 methods with dispersion agree on the sign, and span 0.65 eV, or 31% of r²SCAN+rVV10's value."}, {"quantity": "reaction energy with all the products on the surface, from the layer and the gas apart", "eV": {"r²SCAN+rVV10": -1.13, "optB88-vdW": -0.97, "rev-vdW-DF2": -0.71}, "agreement": "The slab's 3 methods with dispersion agree on the sign, and span 0.42 eV, or 37% of r²SCAN+rVV10's value."}], "states": [{"state": "the reaction's top", "energy_eV": -0.23, "lengths_Å": {"C144–H149": 1.62, "H149–Ru80": 1.72, "C144–Ru80": 2.28}, "height_of_its_Hf_above_the_undisturbed_layer's_highest_heavy_atom_Å": 2.5, "bonded_neighbours_Å": {"Ru80": "H149 1.72, C144 2.28, 9 Ru at 2.64 to 2.73", "C144": "H150 1.08, H151 1.09, C145 1.52, Ru80 2.28", "H149": "Ru80 1.72"}, "bader_charges_e": {"Ru80": 0.1, "C144": -0.18, "H149": -0.07}, "work_function_eV": 3.27, "dipole_e_Å": 1.61}, {"state": "the products on the surface", "energy_eV": -1.13, "lengths_Å": {"C144–H149": 3.66, "H149–Ru80": 4.19, "C144–Ru80": 2.36}, "height_of_its_Hf_above_the_undisturbed_layer's_highest_heavy_atom_Å": 2.8, "bonded_neighbours_Å": {"Ru80": "H150 1.85, C144 2.36, 9 Ru at 2.56 to 2.72", "C144": "H151 1.11, H150 1.17, C145 1.56, Ru84 2.21, Ru80 2.36", "H149": "Ru85 1.83, Ru90 1.90, Ru81 1.92"}, "bader_charges_e": {"Ru80": 0.06, "C144": -0.29, "H149": -0.29}, "work_function_eV": 3.27, "dipole_e_Å": 1.6}]}, {"sort": "an attack at the inhibitor's own O–H", "equation": "[C₅H₆O₂]H* + Hf(OtBu)₄ → [C₅H₆O₂]Hf(OtBu)₃* + tBuOH"}], "rates": {"celsius": [150, 250, 350], "gas_pressure_Pa": 10, "log10_collisions_with_a_site_per_second": [4.1, 4.0, 4.0], "the_whole_molecule": {"vibrations": "estimated", "entropy_of_adsorption_J_per_mol_K_at_250_C_and_1_bar": -249, "desorption": {"log10_prefactor_per_second_at_250_C": 20.8, "arrhenius_activation_energy_eV_at_250_C": {"r²SCAN+rVV10": 1.18, "rev-vdW-DF2": 0.94, "optB88-vdW": 1.41}, "log10_rate_constant_per_second": {"r²SCAN+rVV10": [6.8, 9.5, 11.3], "rev-vdW-DF2": [9.6, 11.8, "at once"], "optB88-vdW": [4.0, 7.2, 9.4], "spread": [5.6, 4.6, null]}}, "log10_share_of_sites_taken_if_it_did_not_react": {"r²SCAN+rVV10": [-2.7, -5.5, -7.3], "rev-vdW-DF2": [-5.6, -7.8, -9.2], "optB88-vdW": [-0.2, -3.2, -5.4], "spread": [5.4, 4.6, 3.8]}}, "reactions": [{"equation": "Hf(OtBu)₄ → Hf(OtBu)₃* + OtBu*"}, {"equation": "Hf(OtBu)₄ → C₁₆H₃₅HfO₄* + H*, by C–H scission", "note": "By r²SCAN+rVV10 at 150 °C its H could return within a second, so its rate holds only if that H is carried off.", "vibrations": "estimated", "over_its_transition_state_from_the_bound_molecule": {"log10_prefactor_per_second_at_250_C": 11.7, "log10_rate_constant_per_second": {"r²SCAN+rVV10": [1.5, 3.4, 4.7], "rev-vdW-DF2": [0.6, 2.8, 4.2], "optB88-vdW": [-0.7, 1.6, 3.3], "spread": [2.2, 1.8, 1.4]}}, "log10_rate_per_site_per_second_if_it_were_the_only_reaction": {"r²SCAN+rVV10": [-1.3, -2.1, -2.6], "rev-vdW-DF2": [-4.9, -5.0, -5.1], "optB88-vdW": [-1.0, -1.5, -2.1], "spread": [3.9, 3.5, 3.0]}}, {"equation": "[C₅H₆O₂]H* + Hf(OtBu)₄ → [C₅H₆O₂]Hf(OtBu)₃* + tBuOH, where the inhibitor's group is in square brackets", "vibrations": "estimated", "over_its_transition_state_from_the_bound_molecule": {"log10_prefactor_per_second_at_250_C": 11.2, "arrhenius_activation_energy_eV_at_250_C": {"r²SCAN+rVV10": 0.7, "rev-vdW-DF2": 0.77, "optB88-vdW": 0.73}, "log10_rate_constant_per_second": {"r²SCAN+rVV10": [2.8, 4.4, 5.5], "rev-vdW-DF2": [2.0, 3.8, 5.0], "optB88-vdW": [2.5, 4.2, 5.3], "spread": [0.8, 0.6, 0.5]}}, "log10_reverse_rate_constant_per_second": {"r²SCAN+rVV10": [10.5, 10.9, 11.1], "rev-vdW-DF2": [10.1, 10.6, 10.9], "optB88-vdW": [9.6, 10.2, 10.5], "spread": [0.9, 0.7, 0.6]}, "log10_chance_that_a_colliding_molecule_reacts_before_it_leaves": {"r²SCAN+rVV10": [-4.0, -5.1, -5.8], "rev-vdW-DF2": [-7.6, -8.0, -8.3], "optB88-vdW": [-1.5, -3.0, -4.1], "spread": [6.1, 5.0, 4.2]}, "log10_rate_per_site_per_second_if_it_were_the_only_reaction": {"r²SCAN+rVV10": [0.1, -1.1, -1.8], "rev-vdW-DF2": [-3.5, -4.0, -4.3], "optB88-vdW": [2.3, 1.0, -0.1], "spread": [5.8, 5.0, 4.2]}}]}}, "run_times": ["annealing of the layer with the learned potential PET-MAD and D3(BJ), 2 runs (142 to 156 atoms): 368 to 1,470 s each on 16 vCPUs (AMD EPYC).", "search for the precursor's poses on the layer with the learned potential PET-MAD and D3(BJ), 2 runs (199 to 213 atoms): 1,105 to 1,154 s each on 16 vCPUs (AMD EPYC).", "search for the precursor's reaction in the layer with the learned potential PET-MAD and D3(BJ), 6 runs (199 to 213 atoms): 2,184 to 4,891 s each on 16 vCPUs (AMD EPYC, Intel Xeon).", "r²SCAN+rVV10 relaxation of a molecule in the DFT code, with the learned potential PET-MAD choosing the steps (57 atoms): 172 s on 16 vCPUs (AMD EPYC).", "r²SCAN+rVV10 single point of a molecule in the DFT code, with a search for lower electronic states (57 atoms): 72 s on 16 vCPUs (AMD EPYC).", "r²SCAN+rVV10 relaxation, with the learned potential PET-MAD choosing the steps, 22 runs (142 to 213 atoms): 108 to 1,792 s each on 16 vCPUs (AMD EPYC, Intel Xeon).", "anneals by molecular dynamics, and relaxations with a learned potential, and not DFT, 12 runs (199 to 213 atoms): 75 to 264 s each on one shared H100.", "a run of the DFT code that needed more memory, 13 runs (156 to 213 atoms): 772 to 4,803 s each on 16 vCPUs (AMD EPYC, Intel Xeon).", "r²SCAN+rVV10 single point, with a search for lower electronic states, 13 runs (156 to 213 atoms): 1,139 to 4,815 s each on 32 vCPUs (AMD EPYC, Intel Xeon).", "r²SCAN+rVV10 search for a saddle in the DFT code, with the learned potential PET-MAD choosing the steps, 11 runs (199 to 213 atoms): 516 to 4,753 s each on 16 vCPUs (AMD EPYC, Intel Xeon).", "r²SCAN+rVV10 relaxation of a molecule in the DFT code, with the learned potential PET-MAD choosing the steps (15 atoms): 19 s on 8 vCPUs (AMD EPYC).", "r²SCAN+rVV10 single point of a molecule in the DFT code, with a search for lower electronic states (15 atoms): 23 s on 8 vCPUs (AMD EPYC).", "rev-vdW-DF2 single point, with a search for lower electronic states, 18 runs (142 to 213 atoms): 973 to 3,684 s each on 16 vCPUs (AMD EPYC, Intel Xeon).", "optB88-vdW single point, with a search for lower electronic states, 18 runs (142 to 213 atoms): 897 to 3,823 s each on 16 vCPUs (AMD EPYC, Intel Xeon).", "rev-vdW-DF2 single point of a molecule in the DFT code, with a search for lower electronic states (57 atoms): 38 s on 16 vCPUs (AMD EPYC).", "optB88-vdW single point of a molecule in the DFT code, with a search for lower electronic states (57 atoms): 37 s on 16 vCPUs (AMD EPYC).", "rev-vdW-DF2 single point of a molecule in the DFT code, with a search for lower electronic states (15 atoms): 16 s on 8 vCPUs (AMD EPYC).", "optB88-vdW single point of a molecule in the DFT code, with a search for lower electronic states (15 atoms): 22 s on 8 vCPUs (AMD EPYC).", "r²SCAN+rVV10 single point, with a search for lower electronic states, 5 runs (142 to 199 atoms): 2,107 to 4,355 s each on 16 vCPUs (AMD EPYC, Intel Xeon)."]}